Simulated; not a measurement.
{"formula": "Y3PtIn3Ge2", "space_group": "P-62m", "property": "electric field gradients and quadrupole couplings", "method": {"name": "r²SCAN", "program": "dft", "known_error": "These runs use's own PAW data, which differ from the ground state's."}, "notes": ["The gradients are for atoms at rest. Vzz is the tensor's principal value of largest size. A coupling is the size of eQVzz/h, for the isotope's tabulated quadrupole moment Q (Stone, IAEA, INDC(NDS)-0833, 2021).", "Spin–orbit coupling is left out, which can move the gradients at and beside Pt and In. In our tests it moved some heavy elements' by next to nothing, and Bi's in Bi₂Se₃ by over half.", "We haven't compared a gradient at Pt with measurement, so the known error doesn't cover it."], "caution": "Some of these results are doubtful; see the notes after them.", "structure": {"cell": {"a": 7.319, "c": 4.313}, "sites": [["Y", "3f", 0.4072, 0, 0], ["Pt", "1a", 0, 0, 0], ["In", "3g", 0.7555, 0, 0.5], ["Ge", "2d", "1/3", "2/3", 0.5]], "relaxed_in": "r²SCAN", "starting_structure": "a calculated one from the Alexandria database"}, "values": {"sites": {"Y": {"Vzz_1e21_V_per_m2": 0.91, "asymmetry": 0.41}, "Pt": {"Vzz_1e21_V_per_m2": -0.79, "asymmetry": 0.0, "Vzz_axis": "along c"}, "In": {"Vzz_1e21_V_per_m2": -10.8, "asymmetry": 0.12, "isotope": "115In", "quadrupole_coupling_size_MHz": 202, "highest_NQR_line_MHz": 33.7}, "Ge": {"Vzz_1e21_V_per_m2": -11.0, "asymmetry": 0.0, "isotope": "73Ge", "quadrupole_coupling_size_MHz": 52.0, "highest_NQR_line_MHz": 8.67}}}, "ground_state": {"method": "r²SCAN", "program": "dft", "energy_above_hull_meV_per_atom": 12, "magnetic_order": "none"}, "notes_on_the_results": {"notes": ["At Pt, a coarser mesh of k-points changes the gradient by 10%.", "By Löwdin's projections in the DFT code, Pt's d orbitals hold 9.01 electrons, and dxy + dx²−y² − (dxz + dyz)/2 − dz² is +0.05, with z along the axis of Vzz. These counts move charge from anions to cations, so they compare only between sites with like neighbours, and to about 0.03 electron. A positive imbalance makes Vzz more positive, but uneven p orbitals, which aren't counted, often outweigh it.", "The gradient at Pt is what is left of large parts that cancel.", "At Y, In and Ge, a coarser mesh of k-points may change the gradient by up to a quarter, or by 0.04 × 10²¹ V/m² where it is small."]}, "run_times": {"this_property": ["r²SCAN single point with electric field gradients (9 atoms, 2,299 k-points): 36 s on 4 vCPUs (Intel Xeon).", "r²SCAN single point with electric field gradients on a coarser k-mesh as a check (9 atoms, 1,215 k-points): 19 s on 4 vCPUs (AMD EPYC).", "r²SCAN single point (9 atoms, 588 k-points): 35 s on 4 vCPUs (AMD EPYC).", "Together these used 6.0 vCPU-minutes."]}}